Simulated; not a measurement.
{"formula": "CaSiO3", "space_group": "P-1", "property": "point defect", "of": {"defect": "interstitial H"}, "method": {"name": "DD-RSH-CAM supercell at one k-point, with the atoms relaxed from where r²SCAN left them after a search in PBEsol, and corrected for its size, with r²SCAN's changes of energy in a larger supercell of 180 atoms", "program": "VASP 6.6.1, with our DFT code for the band gap and the permittivities, and pydefect 0.10.1 for the correction", "known_error": "Hydrogen's levels were 0.13 eV from measured ones on average in eight semiconductors, though in wide gaps it came out deep where a shallow state is also seen; those tests had no larger supercell and no relaxation in the hybrid."}, "notes": ["Charges from +1 to −1 were calculated, in a supercell of 90 atoms whose images lie 10.5 Å apart. There, at one mean-value k-point, away from Γ, VASP relaxed 48 defect structures with PBEsol, and then, with r²SCAN, the best at each charge that the defect held. A relaxation stops, often at its first step in the second functional, once it is predicted to gain under 4 meV more in the first or 8 meV in the second, and that gain is counted. One that runs out of steps may have up to 50 meV left. The size correction (after Kumagai and Oba) uses a static permittivity of 7.9 to 9.8 by axis.", "Only its likeliest places were calculated, so a lower one may have been missed. Only the nearest neighbours are listed, so longer bonds may be left out.", "In our tests on nine oxides of Zn, Cd or main-group metals, DD-RSH-CAM's gap was always wider than the measured one, by 0.7 eV on average. So this gap may be too wide, and levels may lie nearer one edge or both than is given.", "The remaining notes are on the crystal's structure and ground state.", "A real form can lie above another if it is made at high pressure or temperature. DFT can also misrank two forms, as r²SCAN puts rutile above anatase, and hcp Co above bcc.", "The gap in r²SCAN is typically 20 to 30% too narrow, by our tests."], "values": {"host_band_gap_eV": 8.87, "stable_charges": [1, -1], "transition_levels": [{"charges": "+1/-1", "above_valence_band_eV": 6.09, "below_conduction_band_eV": 2.78}]}, "structure": {"cell": {"a": 6.654, "b": 6.696, "c": 9.274, "alpha": 69.76, "beta": 83.46, "gamma": 75.98}, "sites": [["Ca", "2i", 0.074, 0.4217, 0.3353], ["Ca", "2i", 0.2378, 0.2553, 0.0006], ["Ca", "2i", 0.4098, 0.768, 0.3525], ["Si", "2i", 0.0432, 0.0218, 0.6986], ["Si", "2i", 0.2704, 0.7737, 0.9844], ["Si", "2i", 0.3929, 0.6609, 0.7063], ["O", "2i", 0.0428, 0.7306, 0.4037], ["O", "2i", 0.1282, 0.6002, 0.0602], ["O", "2i", 0.1367, 0.0044, 0.8627], ["O", "2i", 0.1394, 0.1107, 0.2641], ["O", "2i", 0.2454, 0.9011, 0.6133], ["O", "2i", 0.2677, 0.471, 0.7432], ["O", "2i", 0.3858, 0.8434, 0.0947], ["O", "2i", 0.4124, 0.3836, 0.4058], ["O", "2i", 0.4537, 0.6899, 0.8648]], "relaxed_in": "r²SCAN", "starting_structure": "a measured one from the Crystallography Open Database"}, "ground_state": {"method": "r²SCAN", "program": "our DFT code", "energy_above_hull_meV_per_atom": 14, "magnetic_order": "none"}, "notes_on_the_results": {"notes": ["VASP then relaxed the perfect cell and three of the defect's structures in DD-RSH-CAM, on the same lattice. The perfect cell's atoms moved by up to 0.07 Å, which gained 0.61 eV, and the defect's structures were given the same moves beforehand. The valence-band top is the perfect cell's highest level, moved by r²SCAN's step from its k-point to the true top. The gap of 8.87 eV is DD-RSH-CAM's by our DFT code on r²SCAN's structure, plus the 0.01 eV by which relaxing widened it at the cell's k-point. DD-RSH-CAM's share of exact exchange falls from 100% at short range to 36% at long range, which is the inverse of the crystal's electronic permittivity, and is half way between at 0.3 Å.", "With r²SCAN, VASP also relaxed the states that are stable or nearly so in a larger supercell, of 180 atoms whose images lie 13.3 Å apart, and corrected them likewise. That changed their energies by −0.05 eV at +1, 0.00 eV at 0 and −0.03 eV at −1. DD-RSH-CAM wasn't run in that cell, and its energies at those charges are given the same changes.", "As the Fermi level rises through the gap, the defect's charge goes from +1 to −1. (+1/−1) lies 6.09 eV above the valence-band top and 2.78 eV below the conduction-band bottom. It takes more than one electron at once (negative U), and there the charge 0 lies 1.09 eV higher.", "Counting from the valence-band top, the study from r²SCAN's energies, in HSE06's gap of 6.6 eV, has (+1/−1) at 4.31 eV. That puts (+1/−1) 2.29 eV below HSE06's conduction-band bottom.", "At a charge of +1, it has 1 O at 0.99 Å. At a charge of −1, it has 1 Si at 1.62 Å and 1 Ca at 2.24 Å.", "The defect's own relaxation in DD-RSH-CAM gained 0.08 eV at +1, 0.03 eV at 0 and 0.03 eV at −1.", "From H₂ gas at 1000 K and 1 bar, whatever else that would form, H⁺ costs −3.88 eV with the Fermi level at the valence-band top.", "The remaining notes are on the crystal's structure and ground state.", "The crystal lies 14 meV per atom above another structure of this formula, a measured one (COD 9005777) in space group P-1 too but with its atoms arranged differently."]}, "run_times": {"this_property": ["Our DFT code, r²SCAN DFPT permittivity and Born charges with their ground state (30 atoms, 32 k-points, further k-points of its own for the field's response): 17 s on 16 vCPUs (AMD EPYC).", "Our DFT code, RPA@r²SCAN dielectric matrix at one q-point with its ground state (30 atoms, 2 k-points, 1,568 empty bands, 150 eV screening cutoff): 45 s on 16 vCPUs (AMD EPYC).", "Our DFT code, DD-RSH-CAM single point (30 atoms, 18 k-points): 2.1 min on 16 vCPUs (AMD EPYC).", "Our DFT code, DD-RSH-CAM's screened stand-in single point with band energies (30 atoms, 18 k-points, bands at 6 k-points): 3.5 min on 16 vCPUs (AMD EPYC).", "Our DFT code, r²SCAN single point (30 atoms, 32 k-points): 10 s on 16 vCPUs (AMD EPYC).", "Our DFT code, HSE06 single point with band energies (30 atoms, 18 k-points, bands at 6 k-points): 2.8 min on 16 vCPUs (AMD EPYC).", "Our DFT code, r²SCAN single point with band energies (30 atoms, 60 k-points, bands at 4 k-points): 13 s on 16 vCPUs (AMD EPYC).", "Our DFT code, r²SCAN DFPT Γ-point phonons, permittivity and Born charges with their ground state (30 atoms, 32 k-points, further k-points of its own for the field's response): 1.9 min on 16 vCPUs (AMD EPYC).", "pydefect, finite-size charge corrections, 50 runs: 2 to 3 s each on 4 vCPUs (AMD EPYC), summing to 1.8 min.", "Its runs, timed or not, include those on the perfect crystal, and the semilocal search for the defect's structures."]}}